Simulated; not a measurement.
{"formula": "Ba3Sc4O9", "space_group": "R-3m", "property": "point defect", "of": {"defect": "Zr on Sc's site", "site": ["Sc", "6c", 0, 0, 0.1577]}, "method": {"name": "HSE06 supercell at one k-point, with the atoms held where r²SCAN left them after a search in PBEsol, and corrected for its size", "program": "VASP 6.6.1, with our DFT code for the band gap and the permittivities, and pydefect 0.10.1 for the correction", "known_error": "Twenty donors' levels were 0.13 eV from measured ones on average, but the eight deeper than 0.1 eV were 0.3 off and the worst 1.2."}, "notes": ["Where Zr has a partly filled d or f shell, its levels are less sure, since its structures and spins are r²SCAN's, and a hybrid too can misplace such a shell.", "Each charge's spin was chosen in PBEsol, at a k-point that splits degenerate levels, so a higher one may be the true one. Only the nearest neighbours are listed, so longer bonds may be left out.", "The remaining notes are on the crystal's structure and ground state.", "The gap in r²SCAN is typically 20 to 30% too narrow, by our tests."], "caution": "Some of these results are doubtful; see the notes after them.", "structure": {"cell": {"a": 5.789, "c": 23.816}, "sites": [["Ba", "3a", 0, 0, 0], ["Ba", "6c", 0, 0, 0.4211], ["Sc", "6c", 0, 0, 0.1577], ["Sc", "6c", 0, 0, 0.2821], ["O", "9e", 0.5, 0, 0], ["O", "18h", 0.1614, 0.8386, 0.7769]], "relaxed_in": "r²SCAN", "starting_structure": "a calculated one, made by putting other elements into a structure from the Materials Project or the Crystallography Open Database and relaxing it with the learned potential PET-OMat"}, "values": {"host_band_gap_eV": 4.95, "stable_charges": [1, 0, -1], "transition_levels": [{"charges": "+1/0", "above_valence_band_eV": 4.41, "below_conduction_band_eV": 0.55}, {"charges": "0/-1", "above_valence_band_eV": 4.69, "below_conduction_band_eV": 0.26}]}, "ground_state": {"method": "r²SCAN", "program": "our DFT code", "energy_above_hull_meV_per_atom": 0, "magnetic_order": "none"}, "notes_on_the_results": {"notes": ["Charges from +1 to −1 were calculated, in a supercell of 64 atoms whose images lie 10.4 Å apart. There, at one mean-value k-point, away from Γ, VASP relaxed ten defect structures with PBEsol, and then, with r²SCAN, the best at each charge that the defect held. A relaxation stops, often at its first step in the second functional, once it is predicted to gain under 4 meV more in the first or 8 meV in the second, and that gain is counted. One that runs out of steps may have up to 50 meV left. The size correction (after Kumagai and Oba) uses a static permittivity of 24 to 31 by axis. Of two sites it is on the one that is lowest at a charge of +1, by 0.20 eV in PBEsol. Its other charges were started only there, and on another site its levels may differ.", "VASP then ran HSE06 on four of the defect's structures and on the perfect cell, with the atoms held. Those are the states that were stable in r²SCAN or might become so, and the hybrid hasn't tested any other charge. The valence-band top is the perfect cell's highest level, moved by r²SCAN's step from its k-point to the true top, and the gap of 5.0 eV is HSE06's by our DFT code.", "As the Fermi level rises through the gap, the defect's charge goes from +1 to 0, then −1. (+1/0) lies 4.41 eV above the valence-band top and 0.55 eV below the conduction-band bottom. (0/−1) lies 4.69 eV above the valence-band top and 0.26 eV below the conduction-band bottom.", "Counting from the valence-band top, the study from r²SCAN's energies, in the same gap, has (+1/0) at 4.26 eV; (0/−1) unsettled at 4.64 eV. That study's energy at a charge of 0 isn't plain r²SCAN's, whose self-interaction tends to spread a carrier. The trapped electron's energy is taken from its orbital, as calculated in the same structure without that carrier. Not all of that study's levels are settled.", "At a charge of +1, it has 6 O at 2.05 to 2.19 Å, where Sc had 6 O at 2.06 to 2.25 Å. At a charge of 0, with one unpaired electron and 67% of the atoms' spin on one Zr and two Ba, it has 6 O at 2.07 to 2.23 Å, where Sc had 6 O at 2.06 to 2.25 Å. At a charge of −1, with two unpaired electrons and 32% of the atoms' spin on one Zr, it has 6 O at 2.08 to 2.25 Å, where Sc had 6 O at 2.06 to 2.25 Å.", "With self-interaction taken out, the study in r²SCAN traps an electron 0.69 eV from the conduction-band bottom, at a charge of 0. Methods can differ by half an eV or more on such a carrier, even on one structure.", "HSE06 often makes so wide a gap too narrow, by a few tenths of an eV or, in the widest, by over 2 eV, so levels may lie further from one edge or both than is given, and one just inside the true gap may be missed."]}, "run_times": {"this_property": ["Our DFT code, r²SCAN single point (16 atoms, 49 k-points): 5 s on 4 vCPUs (AMD EPYC).", "Our DFT code, HSE06 single point with band energies (16 atoms, 25 k-points, bands at 4 k-points): 52 s on 16 vCPUs (AMD EPYC).", "Our DFT code, r²SCAN single point with band energies (16 atoms, 108 k-points, bands at 4 k-points): 9 s on 4 vCPUs (AMD EPYC).", "Our DFT code, r²SCAN DFPT Γ-point phonons, permittivity and Born charges with their ground state (16 atoms, 49 k-points, further k-points of its own for the field's response): 27 s on 16 vCPUs (AMD EPYC).", "pydefect, finite-size charge corrections, 17 runs: 2 to 3 s each on 4 vCPUs, summing to 40 s.", "Its runs, timed or not, include those on the perfect crystal, and the semilocal search for the defect's structures."]}}